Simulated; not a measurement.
{"formula": "TlNpSn2Cl8", "space_group": "P-1", "property": "magnetic ground state among collinear orders", "method": {"name": "r²SCAN+U (U = 1 eV on Np)", "program": "dft", "known_error": "Our tests don't give its error for the magnetic order of a compound of Np or Pu, and it can choose the wrong order, or give one to a crystal that really has none."}, "notes": ["The moments are spins alone, and a site's is that within a sphere whose radius is about 0.4 of its atom's shortest bond.", "The values with spin–orbit coupling rest on a further run, with no atom moved and the spins started along c. All the others leave it out. A small change in an actinide's spin doesn't show that the coupling matters little.", "The moments on neptunium are the spins alone, without the orbital moment, which opposes the spin and is usually as large or larger. The real moments on neptunium, and their order, may be quite different, or they may vanish.", "With spin–orbit coupling a gap in r²SCAN+U is usually too narrow, so it needn't be nearer the real one than the gap without."], "caution": "Some of these results are doubtful; see the notes after them.", "values": {"magnetic_order": "ferromagnetic", "kind_of_order_is_decided_in_this_method": false, "net_moment_μB_per_formula_unit": 4.0, "magnetisation_T": 0.12, "site_moments_μB": {"Np": 3.7}, "with_spin_orbit": {"sizes_of_spin_moments_μB": {"Np": 3.57}, "net_spin_moment_μB_per_formula_unit": 3.88}, "without_it_on_the_same_k_points": {"sizes_of_spin_moments_μB": {"Np": 3.7}, "net_spin_moment_μB_per_formula_unit": 4.0}, "list_of_orders": [{"order": "parallel spins", "energy_meV_per_magnetic_atom": 0}, {"order": "spins opposed in none of the Np–Np pairs at 6.31 Å, none at 6.74 Å and all at 9.25 Å", "energy_meV_per_magnetic_atom": 0.2}, {"order": "spins opposed in all of the Np–Np pairs at 6.31 Å, all at 6.74 Å and none at 9.25 Å", "energy_meV_per_magnetic_atom": 0.2}, {"order": "spins opposed in none of the Np–Np pairs at 6.31 Å, all at 6.74 Å and none at 9.25 Å", "energy_meV_per_magnetic_atom": 0.2}]}, "structure": {"cell": {"a": 6.305, "b": 6.744, "c": 9.25, "alpha": 85.27, "beta": 87.44, "gamma": 89.52}, "sites": [["Tl", "1a", 0, 0, 0], ["Np", "1b", 0, 0, 0.5], ["Sn", "2i", 0.5124, 0.4994, 0.2454], ["Cl", "2i", 0.227, 0.8268, 0.2834], ["Cl", "2i", 0.2596, 0.3346, 0.4613], ["Cl", "2i", 0.2667, 0.8683, 0.7177], ["Cl", "2i", 0.2635, 0.378, 0.0667]], "relaxed_in": "r²SCAN+U (U = 1 eV on Np)", "starting_structure": "a calculated one from the Alexandria database"}, "ground_state": {"method": "r²SCAN+U", "program": "dft", "energy_above_hull_meV_per_atom": 59}, "notes_on_the_results": {"notes": ["By their coarse meshes of k-points, the list's energies can be several meV off.", "The lowest orders that were compared lie within 1 meV per magnetic atom of each other, so in this method the crystal would order only below about 10 K, if at all, unless other pairs of spins couple more strongly.", "The magnetic order is undecided, since the lowest states are too close to rank with confidence. One of them has opposed spins and no net moment, and the values are for another.", "This is the lowest state found from eight collinear starts. The list's distances and energies, per Np, are from rougher runs with fewer k-points, on the structure relaxed from parallel spins. With the full k-points, and relaxed only where that promised a gain, the best other state lies within 0.1 meV per Np of it. In the rougher runs, an opposed order at +0.2 meV per Np has a gap in r²SCAN+U that is 0.10 eV wider than parallel spins'. The list leaves out further states, from +0.2 up.", "The electrons with a U may settle in several states, and this is the lowest that a search found in this cell."]}}